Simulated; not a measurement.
{"formula": "Ba4La2Cu6O13", "space_group": "Fmmm", "property": "dielectric response", "method": {"name": "r²SCAN finite displacements for the vibrations and the Born charges, by forces and Berry phases, and HSE06 perturbation theory for the electronic permittivity, at 0 K, in its magnetic order", "program": "dft", "known_error": "In our tests of this method on magnetic insulators in which HSE06 gave a value, most of them with a U, the electronic permittivity was typically 5% from the measured one (12 crystals, whose mean errors reached 10%), and the static one typically 7% (15, many measured at room temperature, whose mean errors reached 21%)."}, "notes": ["Perturbation theory here doesn't take r²SCAN with spin, so the electronic permittivity is HSE06's, on the same structure.", "The indices and the reflectance, at normal incidence, hold well below the gap and above the vibrations, and the polarisability is by Clausius and Mossotti's relation. A single permittivity is a mean over directions, and the single index and the reflectance follow from the mean electronic permittivity. The principal indices are listed lowest first, and the birefringence is their spread.", "Tensors have x along a and y in the plane of a and b, and a Born tensor is that of the atom at its site's listed position, with a row for each direction of the field. An element's sites are numbered in the structure's order.", "The listed frequencies are harmonic, at Γ and transverse, with each degenerate set given once. Stability away from Γ wasn't calculated.", "The remaining notes are on the crystal's structure and ground state.", "r²SCAN binds monovalent Cu in oxides too weakly against divalent Cu and the metal, by about 0.1 eV for each Cu atom in our test against measurement. So it makes Cu₂O unstable against CuO and Cu, though the real one is stable.", "r²SCAN can choose the wrong magnetic order, or give one to a crystal that really has none."], "caution": "Some of these results are doubtful; see the notes after them.", "structure": {"cell": {"a": 7.784, "b": 7.907, "c": 23.762}, "sites": [["Ba", "16n", 0.2431, 0, 0.0936], ["La", "8d", 0.25, 0, 0.25], ["Cu", "8h", 0, 0.2375, 0], ["Cu", "16m", 0, 0.2484, 0.3249], ["O", "4a", 0, 0, 0], ["O", "8i", 0, 0, 0.182], ["O", "8i", 0, 0, 0.3156], ["O", "16j", 0.25, 0.25, 0.1834], ["O", "16m", 0, 0.229, 0.4248]], "relaxed_in": "r²SCAN", "starting_structure": "a calculated one from the Materials Project"}, "values": {"static_permittivity": 15.8, "electronic_permittivity": 4.85, "ionic_permittivity": 10.9, "refractive_index": 2.2, "principal_refractive_indices": [2.118, 2.16, 2.322], "birefringence": 0.204, "reflectance_below_the_gap": 0.141, "electronic_polarisability_Å3_per_formula_unit": 49.0, "static_permittivity_tensor": [[14.8, 0, 0], [0, 16.5, 0], [0, 0, 15.9]], "electronic_permittivity_tensor": [[4.67, 0, 0], [0, 5.39, 0], [0, 0, 4.49]], "born_charges_e": [{"site": "Ba", "mean": 2.85, "tensor": [[2.95, 0, 0.1], [0, 2.96, 0], [-0.1, 0, 2.64]]}, {"site": "La", "mean": 4.2, "tensor": [[3.99, 0, -0.06], [0, 3.91, 0], [-0.08, 0, 4.68]]}, {"site": "Cu1", "mean": 0.25, "tensor": [[-0.15, 0, 0], [0, -1.46, 0], [0, 0, 2.38]]}, {"site": "Cu2", "mean": 2.07, "tensor": [[2.55, 0, 0], [0, 2.56, 0.26], [0, 0.03, 1.09]]}, {"site": "O1", "mean": -0.01, "tensor": [[-1.49, 0, 0], [0, 2.41, 0], [0, 0, -0.95]]}, {"site": "O2", "mean": -2.41, "tensor": [[-2.17, 0, 0], [0, -2.98, 0], [0, 0, -2.07]]}, {"site": "O3", "mean": -2.5, "tensor": [[-2.2, 0, 0], [0, -3.2, 0], [0, 0, -2.1]]}, {"site": "O4", "mean": -2.41, "tensor": [[-3.09, 0, 0], [-0.12, -2.15, 0], [0, 0, -1.98]]}, {"site": "O5", "mean": -2.28, "tensor": [[-1.77, 0, 0], [0, -2.11, -1.22], [0, -0.48, -2.96]]}], "infrared_active_frequencies_cm-1": [74, 75, 93, 103, 116, 117, 122, 138, 141, 149, 153, 161, 162, 177, 178, 180, 193, 219, 254, 258, 264, 272, 284, 320, 334, 337, 354, 405, 488, 512, 530, 551, 562, 631], "permittivity_that_each_adds": [0.0, 0.01, 0.06, 0.41, 1.05, 0.15, 1.24, 0.0, 1.82, 0.03, 0.12, 0.52, 0.64, 0.0, 0.03, 0.01, 0.09, 0.0, 0.54, 0.04, 0.39, 0.0, 0.0, 0.94, 1.08, 0.75, 0.01, 0.0, 0.3, 0.12, 0.32, 0.06, 0.01, 0.15], "other_optical_frequencies_cm-1": [57, 58, 95, 96, 107, 113, 116, 125, 129, 136, 138, 140, 145, 158, 183, 192, 203, 219, 225, 234, 257, 261, 262, 266, 280, 280, 290, 292, 340, 355, 360, 422, 487, 494, 528, 533, 584, 602], "highest_polar_longitudinal_frequency_cm-1": 676}, "ground_state": {"method": "r²SCAN", "program": "dft", "energy_above_hull_meV_per_atom": 2, "magnetic_order": "antiferromagnetic"}, "notes_on_the_results": {"notes": ["For one entry of the Born tensor of the site O1, r²SCAN gives 2.41 e and HSE06 gives −0.86 e. So large a difference is rare in our runs, and either calculation's Born charges may be far off, as may any figure that rests on them.", "Of the 10.9 that the ions add to the mean permittivity, 1.82 comes from the vibration at 141 cm⁻¹ (kinetic energy 42% Ba, 33% Cu and 21% O), 1.24 from that at 122 cm⁻¹ (56% Cu, 27% Ba and 16% O) and 1.08 from that at 334 cm⁻¹ (79% O and 14% La). The lowest vibration that adds 0.1 or more is at 103 cm⁻¹ (58% Cu, 17% O, 13% Ba and 12% La), and adds 0.41. The polar vibrations' mean frequency, weighted by what each adds and taken over inverse squares, is 165 cm⁻¹.", "The lowest optical vibration's kinetic energy is 82% Ba and 10% O, and the highest one's 71% O and 28% Cu.", "Where the gap without exact exchange is narrow or closed, as it is here, HSE06's electronic permittivity can be far off.", "Whether it has a gap depends on its magnetic state, since it is a metal in at least one other that was tried.", "The structure's symmetry forbids piezoelectricity.", "For comparison, the crystal was relaxed again and calculated wholly in PBEsol, with a U of 7 eV on Cu. Its volume there is 1.3% smaller. Its gap on the k-mesh is then 0.64 eV. That gives a mean electronic permittivity of 7.47 and a static one of 19.7, with the lowest vibration at 53 cm⁻¹. That relaxation, and any run in PBEsol with phonons or Berry phases, count in this record's times, but not in its values.", "The remaining notes are on the crystal's structure and ground state.", "Without a U, the gap in r²SCAN of a compound with moments on an open d shell can be several times too narrow."]}, "run_times": {"this_property": ["r²SCAN finite-difference Γ-point phonons with their ground state (25 atoms, 100 k-points, spin-polarised): 41 min on 16 vCPUs (Intel Xeon).", "r²SCAN single point with Berry-phase polarisation, 29 runs (25 atoms, 7×7×7 k-mesh, spin-polarised): 87 s to 18 min each on 16 vCPUs, summing to 2.8 h.", "HSE06 single point (25 atoms, 25 k-points, spin-polarised): 2.8 min on 16 vCPUs (Intel Xeon).", "HSE06 DFPT permittivity and Born charges with their ground state (25 atoms, 25 k-points, further k-points of its own for the field's response, spin-polarised): 10 min on 32 vCPUs (Intel Xeon).", "PBEsol+U single point, 2 runs (25 atoms, 25 k-points, spin-polarised): 46 to 58 s each on 4 vCPUs (Intel Xeon).", "PBEsol+U single point, 2 runs (25 atoms, spin-polarised): 35 s (100 k-points) and 60 s (200 k-points) on 16 vCPUs (Intel Xeon).", "PBEsol+U search for the lowest filling of the orbitals (25 atoms, 9 k-points, spin-polarised, light settings): 74 s on 4 vCPUs (Intel Xeon).", "PBEsol+U relaxation (25 atoms, 48 k-points, spin-polarised, 6 steps): 45 s on 16 vCPUs (Intel Xeon).", "PBEsol+U single point with band energies, 2 runs (25 atoms, 100 k-points, spin-polarised): 33 s (bands at 15 k-points) and 81 s (bands at 78 k-points) on 16 vCPUs (Intel Xeon).", "PBEsol+U DFPT Γ-point phonons, permittivity and Born charges with their ground state (25 atoms, 100 k-points, further k-points of its own for the field's response, spin-polarised): 18 min on 16 vCPUs (Intel Xeon).", "Together these used 67 vCPU-hours."]}}